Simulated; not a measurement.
{"property": "hyperfine couplings of a paramagnetic defect, as ESR and ENDOR would see them", "host": "cubic BN", "formula": "BN", "defect": "C on a site of B", "symbol": "C_B", "charge": 0, "spin_S": "1/2", "method": "Every coupling is calculated by DFT, and not measured, in the plane-wave PAW program VASP 6.6.1 (a patched build), with the tensors as in Szász, Hornos, Marsman and Gali (Phys. Rev. B 88, 075202). Each is under its method's name: the screened hybrid HSE06; DD-PBE0, an unscreened hybrid with a share of 1/ε∞ = 0.224 of exact exchange (with ε∞ from r²SCAN in our DFT code); the meta-GGA r²SCAN; or the GGA PBEsol. With less exact exchange a trapped carrier tends to spread further. The cell has 216 sites, on r²SCAN's lattice from our DFT code, with the Γ point alone, a cutoff of 400 eV and the PAW files B, C and N. The starting structure and the spin came from an earlier search over sites, shapes and spins, in r²SCAN and HSE06 in our DFT code. HSE06 relaxed it at that spin, aiming at forces under 0.05 eV/Å. Each method was then made self-consistent at that one structure and spin, from HSE06's orbitals. The contact term includes VASP's perturbative term for the core's polarisation at B, C and N, which VASP finds with a GGA's potential in every method. The calculation is scalar-relativistic, with no spin–orbit coupling, and so has no g shift and no orbital term. It has no vibrations either. Nuclear spins, moments and abundances are from EasySpin's table, after Stone (IAEA INDC(NDS)-0658 and 0650).", "lab_check": "For nuclei other than transition-metal guests' own, the method passed its check against 73 measured couplings of 45 centres: HSE06's median error in a coupling's size was 7%, with 65 within 30%. DD-PBE0's was 7%, r²SCAN's 10% and PBEsol's 19%. HSE06's median error in 16 measured quadrupole couplings' sizes was 8%, and 58 of 71 centres had the point group of their source's model. Signs weren't checked, and many of the measured values were read from abstracts or from others' tables. Another 8 measured centres have no finished calculation.", "known_error": "In tests in HSE06 on a few centres, the largest coupling of the atom with the most spin changed by up to 7% in a cell twice as large (5 centres, in SiC, AlN, Si₃N₄ and HfO₂), by up to 3% with a higher cutoff and finer grids (9 centres), and by under 1% when relaxed further (10). In the first two of those tests, weaker couplings changed by up to 11% and 6%. All of those were at the Γ point. For five more centres in smaller cells of InGaZnO₄, In₂O₃ and ZnO, three of them at a mean-value point, the higher cutoff and finer grids changed none by over 4%. In narrower gaps the spin reaches further, and the errors are larger: for Se⁺ in Si, in PBEsol, 512 sites on a mesh changed the nearest Si's coupling by about 20%, and a weaker one by over a factor of two. Each PAW file was tested on a few small radicals or free ions, against all-electron X2C in PySCF in the same functional, with the coupling's operator by our own code. Each isotope below has VASP's error in a for the worst test with s-like spin, and for the worst with pure p or d spin, whose a comes from polarisation alone, where there was such a test. Those errors are percentages of the all-electron HSE06 value, and a positive one lies on the side away from zero. With p or d spin, much of r²SCAN's and PBEsol's difference from HSE06 in a is this error in the core's treatment, so b and the atoms' spins compare the functionals more fairly. The field gradients weren't tested in that way. Quadrupole couplings of B, Zn, Ga, Ge and In may be somewhat off. Searching 61 defects again, with three times the random moves, found a lower state at 7 of their 183 stable charges (4%).", "definitions": "Couplings are for H = S·A·I, with the state's whole spin S, and include the sign of the isotope's magnetic moment. The isotropic part a is the contact term. The axial part b is half of the dipolar principal value of largest size, so an axial tensor has a + 2b along its axis and a − b across it. At g = 2, 28.0 MHz splits a line by 1 mT. Vzz is the electric field gradient's principal value of largest size, and η is |Vxx − Vyy|/|Vzz|. In the methods other than HSE06, b and Vzz are from the principal values whose axes lie nearest to HSE06's. An atom's spin is the net spin, in electrons, of all the space that is nearer to it than to any other atom, so a vacancy's is shared among its neighbours. The parts by angular momentum are those within its PAW sphere, which misses much of a diffuse orbital and can take in some of a neighbour's. Places are in Å from the defect's middle. They and the axes are in the Cartesian frame of the primitive cell below. A small v is a vacancy.", "notes": ["In the search this charge was never the lowest, at any Fermi level in the gap, so it would be seen only out of equilibrium, as after light or irradiation."], "structure_in_HSE06": {"in_words": "One C lies 0.30 Å from a 4-fold site of B, with 3 N at 1.46 Å.", "atoms_as_element_x_y_z_spin": ["C 0.00 0.00 0.00 0.55", "N 1.02 -0.74 -0.74 0.00", "N -0.74 1.02 -0.74 0.00", "N -0.74 -0.74 1.02 0.00", "N 1.18 1.18 1.18 0.19"]}, "spin_on_all_atoms_by_element": {"HSE06": {"B": 0.18, "C": 0.55, "N": 0.27}, "DD-PBE0": {"B": 0.18, "C": 0.55, "N": 0.27}, "r²SCAN": {"B": 0.2, "C": 0.55, "N": 0.25}, "PBEsol": {"B": 0.26, "C": 0.44, "N": 0.3}}, "isotopes": {"¹³C": {"I": "1/2", "γ/2π_MHz/T": 10.708, "natural_abundance_percent": 1.07, "tests_on_radicals": {"with s-like spin": {"all_electron_a_in_HSE06_MHz": 288, "VASP's_error_percent": {"HSE06": 1, "r²SCAN": 9, "PBEsol": 5}}, "with pure p spin": {"all_electron_a_in_HSE06_MHz": 83.2, "VASP's_error_percent": {"HSE06": 5, "r²SCAN": 40, "PBEsol": 19}}, "VASP's_error_in_b_in_HSE06_percent": 3}}, "¹⁴N": {"I": "1", "γ/2π_MHz/T": 3.078, "Q_barn": 0.02044, "natural_abundance_percent": 99.632, "tests_on_radicals": {"with s-like spin": {"all_electron_a_in_HSE06_MHz": 127, "VASP's_error_percent": {"HSE06": 2, "r²SCAN": 13, "PBEsol": 5}}, "with pure p spin": {"all_electron_a_in_HSE06_MHz": 26.2, "VASP's_error_percent": {"HSE06": 6, "r²SCAN": 67, "PBEsol": 22}}, "VASP's_error_in_b_in_HSE06_percent": 3}}, "¹¹B": {"I": "3/2", "γ/2π_MHz/T": 13.663, "Q_barn": 0.04059, "natural_abundance_percent": 80.1, "tests_on_radicals": {"with s-like spin": {"all_electron_a_in_HSE06_MHz": 375, "VASP's_error_percent": {"HSE06": 1, "r²SCAN": 2, "PBEsol": 4}}, "with pure p spin": {"all_electron_a_in_HSE06_MHz": -22.0, "VASP's_error_percent": {"HSE06": 99, "r²SCAN": -81, "PBEsol": 5}}, "VASP's_error_in_b_in_HSE06_percent": 2}}}, "about_the_shells": "No symmetry was imposed on the runs. The approximate point group has those of the crystal's operations that keep the nearby atoms within 0.07 Å (0.2 Å in a flexible network, if its bonds match), and the main spins and their couplings within 15%, in HSE06 or on a mesh if one was run. Spins and tensors are averaged over it, since the supercell and its k-point often have less symmetry than the defect. Where they split like nuclei by more than that, the group found is too low. A shell is the nuclei of one element that lie about as far from the defect's middle and whose principal values match within about 5% of the largest, by symmetry or by chance. Its values are their mean, and its place, neighbours and axis are those of one of them. Only the defect's own atoms, those with the most spin and the most strongly coupled are given, and none that lies nearly as close to the defect's image in the next cell. The values are for one frozen structure, whose spin can be gathered on fewer atoms than ESR finds. A real centre that hops or tunnels between like distortions shows their average, and one on another of the host's sites may differ.", "approximate_point_group": "C3v", "shells": [{"nucleus": "¹³C", "count": 1, "role": "the defect's own and the one with the most spin in HSE06", "place_Å": "0.00 0.00 0.00", "neighbours": "3 N at 1.46 Å", "spin_on_each_atom": {"HSE06": 0.553, "DD-PBE0": 0.548, "r²SCAN": 0.552, "PBEsol": 0.443}, "spin_in_its_sphere_in_HSE06": {"s": 0.04, "p": 0.373}, "isotropic_a_MHz": {"HSE06": 207, "DD-PBE0": 200, "r²SCAN": 235, "PBEsol": 126}, "core's_part_of_a_in_HSE06_MHz": -87.3, "axial_b_MHz": {"HSE06": 71.4, "DD-PBE0": 70.9, "r²SCAN": 73.8, "PBEsol": 57.4}, "principal_values_in_HSE06_MHz": [349, 135, 135], "axis_of_b_in_HSE06": "0.58 0.58 0.58"}, {"nucleus": "¹⁴N", "count": 1, "place_Å": "1.18 1.18 1.18", "from_the_nearest_atom_with_the_most_spin_Å": 2.04, "neighbours": "3 B at 1.49 Å", "spin_on_each_atom": {"HSE06": 0.194, "DD-PBE0": 0.193, "r²SCAN": 0.182, "PBEsol": 0.173}, "spin_in_its_sphere_in_HSE06": {"s": 0.027, "p": 0.135}, "isotropic_a_MHz": {"HSE06": 78.6, "DD-PBE0": 77.9, "r²SCAN": 79.6, "PBEsol": 69.6}, "core's_part_of_a_in_HSE06_MHz": -9.67, "axial_b_MHz": {"HSE06": 10.8, "DD-PBE0": 10.8, "r²SCAN": 10.3, "PBEsol": 9.28}, "principal_values_in_HSE06_MHz": [100, 67.8, 67.8], "axis_of_b_in_HSE06": "0.58 0.58 0.58", "quadrupole_coupling_eQVzz/h_MHz": {"HSE06": -1.46, "DD-PBE0": -1.44, "r²SCAN": -1.43, "PBEsol": -0.78}, "η_in_HSE06": 0.0}, {"nucleus": "¹¹B", "count": 3, "place_Å": "-1.66 0.15 -1.66", "from_the_nearest_atom_with_the_most_spin_Å": 2.35, "neighbours": "4 N at 1.55 to 1.56 Å", "spin_on_each_atom": {"HSE06": 0.02, "DD-PBE0": 0.02, "r²SCAN": 0.019, "PBEsol": 0.02}, "spin_in_its_sphere_in_HSE06": {"s": 0.003, "p": 0.006}, "isotropic_a_MHz": {"HSE06": 17.9, "DD-PBE0": 17.8, "r²SCAN": 19.4, "PBEsol": 15.2}, "core's_part_of_a_in_HSE06_MHz": -0.64, "axial_b_MHz": {"HSE06": 1.23, "DD-PBE0": 1.22, "r²SCAN": 1.22, "PBEsol": 0.91}, "principal_values_in_HSE06_MHz": [20.4, 17.6, 15.8], "axis_of_b_in_HSE06": "0.60 0.52 0.60", "quadrupole_coupling_eQVzz/h_MHz": {"HSE06": 0.23, "DD-PBE0": 0.23, "r²SCAN": 0.25, "PBEsol": 0.27}, "η_in_HSE06": 0.57}, {"nucleus": "¹¹B", "count": 3, "place_Å": "1.99 1.99 0.22", "from_the_nearest_atom_with_the_most_spin_Å": 2.82, "neighbours": "4 N at 1.49 to 1.58 Å", "spin_on_each_atom": {"HSE06": 0.003, "DD-PBE0": 0.003, "r²SCAN": 0.003, "PBEsol": 0.005}, "spin_in_its_sphere_in_HSE06": {"s": -0.001, "p": -0.002}, "isotropic_a_MHz": {"HSE06": -6.52, "DD-PBE0": -6.37, "r²SCAN": -6.83, "PBEsol": -4.64}, "core's_part_of_a_in_HSE06_MHz": 0.14, "axial_b_MHz": {"HSE06": 1.19, "DD-PBE0": 1.19, "r²SCAN": 1.1, "PBEsol": 1.08}, "principal_values_in_HSE06_MHz": [-8.52, -6.89, -4.14], "axis_of_b_in_HSE06": "0.65 0.65 -0.40", "quadrupole_coupling_eQVzz/h_MHz": {"HSE06": -0.83, "DD-PBE0": -0.83, "r²SCAN": -0.84, "PBEsol": -0.73}, "η_in_HSE06": 0.35}, {"nucleus": "¹¹B", "count": 6, "place_Å": "1.97 -1.62 0.19", "from_the_nearest_atom_with_the_most_spin_Å": 2.56, "neighbours": "4 N at 1.55 to 1.60 Å", "spin_on_each_atom": {"HSE06": 0.009, "DD-PBE0": 0.009, "r²SCAN": 0.01, "PBEsol": 0.011}, "spin_in_its_sphere_in_HSE06": {"s": 0.001, "p": 0.005}, "isotropic_a_MHz": {"HSE06": 4.51, "DD-PBE0": 4.49, "r²SCAN": 5.8, "PBEsol": 3.57}, "core's_part_of_a_in_HSE06_MHz": -0.87, "axial_b_MHz": {"HSE06": 1.13, "DD-PBE0": 1.13, "r²SCAN": 1.17, "PBEsol": 1.02}, "principal_values_in_HSE06_MHz": [6.77, 3.78, 2.98], "axis_of_b_in_HSE06": "-0.49 0.80 -0.34", "quadrupole_coupling_eQVzz/h_MHz": {"HSE06": 0.46, "DD-PBE0": 0.46, "r²SCAN": 0.48, "PBEsol": 0.47}, "η_in_HSE06": 0.43}, {"nucleus": "¹⁴N", "count": 3, "place_Å": "1.02 -0.74 -0.74", "from_the_nearest_atom_with_the_most_spin_Å": 1.46, "neighbours": "1 C at 1.46 Å and 3 B at 1.56 to 1.60 Å", "spin_on_each_atom": {"HSE06": 0.004, "DD-PBE0": 0.005, "r²SCAN": 0.002, "PBEsol": 0.011}, "spin_in_its_sphere_in_HSE06": {"s": -0.002, "p": -0.011}, "isotropic_a_MHz": {"HSE06": -4.86, "DD-PBE0": -4.65, "r²SCAN": -3.42, "PBEsol": -1.51}, "core's_part_of_a_in_HSE06_MHz": 0.72, "axial_b_MHz": {"HSE06": 0.92, "DD-PBE0": 0.91, "r²SCAN": 0.91, "PBEsol": 0.75}, "principal_values_in_HSE06_MHz": [-6.13, -5.42, -3.02], "axis_of_b_in_HSE06": "0.65 0.54 0.54", "quadrupole_coupling_eQVzz/h_MHz": {"HSE06": 2.33, "DD-PBE0": 2.33, "r²SCAN": 2.39, "PBEsol": 2.26}, "η_in_HSE06": 0.08}, {"nucleus": "¹⁴N", "count": 3, "place_Å": "-2.54 1.07 -2.54", "from_the_nearest_atom_with_the_most_spin_Å": 3.75, "neighbours": "4 B at 1.55 to 1.56 Å", "spin_on_each_atom": {"HSE06": 0.005, "DD-PBE0": 0.005, "r²SCAN": 0.006, "PBEsol": 0.006}, "spin_in_its_sphere_in_HSE06": {"s": 0.002, "p": 0.003}, "isotropic_a_MHz": {"HSE06": 5.42, "DD-PBE0": 5.5, "r²SCAN": 6.09, "PBEsol": 8.32}, "core's_part_of_a_in_HSE06_MHz": -0.11, "axial_b_MHz": {"HSE06": 0.29, "DD-PBE0": 0.29, "r²SCAN": 0.28, "PBEsol": 0.23}, "principal_values_in_HSE06_MHz": [5.99, 5.14, 5.12], "axis_of_b_in_HSE06": "0.67 -0.32 0.67", "quadrupole_coupling_eQVzz/h_MHz": {"HSE06": 0.06, "DD-PBE0": 0.06, "r²SCAN": 0.06, "PBEsol": 0.06}}, {"nucleus": "¹⁴N", "count": 3, "place_Å": "1.07 1.08 -2.53", "from_the_nearest_atom_with_the_most_spin_Å": 2.95, "neighbours": "4 B at 1.55 to 1.57 Å", "spin_on_each_atom": {"HSE06": 0.001, "DD-PBE0": 0.001, "r²SCAN": 0.001, "PBEsol": 0.002}, "spin_in_its_sphere_in_HSE06": {"s": 0.001}, "isotropic_a_MHz": {"HSE06": 2.92, "DD-PBE0": 3.03, "r²SCAN": 3.25, "PBEsol": 6.01}, "core's_part_of_a_in_HSE06_MHz": 0.09, "axial_b_MHz": {"HSE06": 0.15, "DD-PBE0": 0.15, "r²SCAN": 0.15, "PBEsol": 0.14}, "principal_values_in_HSE06_MHz": [3.23, 2.8, 2.73], "axis_of_b_in_HSE06": "-0.32 -0.32 0.89", "quadrupole_coupling_eQVzz/h_MHz": {"HSE06": 0.08, "DD-PBE0": 0.08, "r²SCAN": 0.08, "PBEsol": 0.08}}], "agreement_between_methods": {"about": "Each is against HSE06. The overlap is 1 − Σ|s − s′|/Σ(|s| + |s′|) over all atoms, and is 1 where their spins are the same. The counts and the mean are over the shells above that have a principal value of 5 MHz or more in HSE06, and the mean is of the changes' sizes, in the principal value whose axis lies nearest to that of HSE06's largest. DD-PBE0 has nearly HSE06's share of exact exchange in this host, so their agreement is little test.", "DD-PBE0": {"overlap_of_the_atoms'_spins": 0.99, "shells_with_the_same_sign_of_a": "7 of 7", "same_strongest_shell": true, "mean_change_in_the_largest_principal_value_percent": 2}, "r²SCAN": {"overlap_of_the_atoms'_spins": 0.98, "shells_with_the_same_sign_of_a": "7 of 7", "same_strongest_shell": true, "mean_change_in_the_largest_principal_value_percent": 11}, "PBEsol": {"overlap_of_the_atoms'_spins": 0.87, "shells_with_the_same_sign_of_a": "7 of 7", "same_strongest_shell": true, "mean_change_in_the_largest_principal_value_percent": 30}}, "host_crystal": {"space_group": "F-43m", "primitive_cell_Å": ["1.8049 -1.8049 0.0000", "-1.8049 0.0000 -1.8049", "1.8049 1.8049 0.0000"], "supercell_matrix": [[-3, 0, 3], [-3, 0, -3], [-3, -6, -3]], "nearest_image_Å": 10.8}, "run_times": ["a rough start in PBEsol or PBEsol+U, an HSE06 relaxation, and the couplings in HSE06 and then in the three other methods, in VASP (216 atoms): 2,127 s on 16 vCPUs (AMD EPYC)."]}